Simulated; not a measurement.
{"film": "amorphous In–Ga–Zn oxide (In:Ga:Zn = 1:3:2)", "defect": "an oxygen vacancy", "method": "Plane-wave PAW DFT in VASP 6.6.1, with the potentials In_d, Ga_d_GW, Zn, O and H, at 450 eV, in a periodic amorphous cell of about 72 metal atoms, made self-consistent at the one k-point (¼, ¼, ¼). Each run begins with a rough one in PBEsol, which in a charged cell gives a BRMIX warning, as it starts from neutral atoms. Every run is a single point at a structure that r²SCAN relaxed in our DFT code, in a cell that a learned potential had quenched. A defect's structure is a minimum from a search about one site. It needn't be the lowest there, nor its charge the stable one. The cell has one defect for about 100 O, and a uniform background cancels any charge. Its O are matched to the perfect film's by the least movement, which also names any vacant site, and a distance from the defect is from the nearest of that site and its H. r²SCAN and LAK are meta-GGAs, and HSE06 is a screened hybrid. A shift is a core electron's binding energy, as XPS sees it, less its element's mean in the perfect cell. An initial-state shift has no hole, and is that of the depth of r²SCAN's 1s level, for the metals too. A shift with the hole comes from the cost in total energy of taking an electron from one atom's O 1s, In 3d, Ga 2p or Zn 2p shell and out of the cell, while the valence electrons relax, without spin, and the atoms and the other core electrons are held. That cost less the 1s level's depth is set against its mean over eight O, or two atoms of that metal, drawn at random from the perfect cell, and the difference is added to the initial-state shift. A defect's cell is aligned with the perfect one on the levels of the half of the atoms that lie furthest from the defect. The atoms described are any hydroxyl's O, the nearest metal to any H on metal and, where electrons are trapped, the nearby metal or pair of metals whose spheres gain most s electrons in r²SCAN. Beside an H, those must also match the metals that hold the electrons in our DFT code. If that leaves no O or no metal, the most changed one is added, which is that within 4 Å whose 1s level the defect moves most, up or down. In, Ga and Zn count as bonded to O within 2.65, 2.35 and 2.5 Å, and to H within 2.45, 2.2 and 2.25, and H to O within 1.3.", "film's_making": "The film is modelled by 8 cubic, periodic and stoichiometric cells of 168 atoms, with no surface and no hydrogen of their own. A learned potential cooled each from a melt, at 10 K/ps from 1,900 to 700 K, at no pressure. r²SCAN relaxed the cells to zero pressure, though a cube keeps a shear stress of about 1 GPa, and aged them: it put a vacancy (neutral, and +2) or a proton at each O, or a hydride beside each metal atom, relaxed, undid that and relaxed again, and kept any form that was over 0.04 eV lower with no O–O or metal–metal bond. A wider search can still find lower ones. A sputtered or ALD film isn't made so, and its structure may differ.", "known_errors": "An initial-state shift can have the wrong sign beside a defect: in our first 450 or so defects, r²SCAN's hole added 0.4 to 1.0 eV at a hydroxyl, and took 0.3 to 1.0 eV from a metal with trapped electrons, 0.2 ± 0.1 from a hydride's metal and 0.1 ± 0.2 from an O beside a vacancy. Beside a charged defect that was alone, with no free carriers, the shifts would be roughly 0.2 eV higher for each positive charge and lower for each negative one, which can be 100% of them, and that isn't added. The few drawn atoms leave the zero of the shifts with a hole unsure by about 0.04 eV, or 8% of a shift of 0.5 eV. In five defects' cells, a cutoff of 600 eV or four k-points moved r²SCAN's shifts by at most 0.01 eV, or 2% of their mean size. Between gases, such shifts were within about 5% of those of PySCF with all electrons, though each metal had only two or three gases. No larger cell was tried, and no second code has repeated a film.", "lab_check": "Against hydroxyls' measured O 1s shifts in eight crystalline hydroxides and oxyhydroxides, r²SCAN's were 14% (0.16 eV) off on average, mostly too small, which passes our bar of 25%. LAK's and HSE06's were 12% off. In amorphous InGaZnO₄, ZnGa₂O₄ and ZnAl₂O₄, seven separations of O 1s from a metal's line, less the same in that metal's own oxide, were 92% (0.23 eV) off in r²SCAN, which misses that bar, though the sources themselves scatter by 0.1 to 0.3 eV. The shifts of metal–metal bonds in GaSe and InSe had the right sign and were 33% too small, but are too few for a test. No shift at a vacancy or a hydride was checked.", "series": "XPS shifts: oxygen vacancies in amorphous In–Ga–Zn oxide (In:Ga:Zn = 1:3:2)", "cell": {"name": "cell 8, site 108, from a later search", "atoms_with_no_defect": "In12 Ga36 Zn24 O96", "side_Å": 12.84, "film's_density_g/cm³": 5.48}, "charge": "+2", "metals_about_the_vacant_site_in_the_perfect_film": "InGa2Zn", "atoms_within_4_Å_of_the_defect_or_described_below,_by_their_numbers_in_this_cell,_xyz_in_Å": "the vacant site: 0.00 0.00 0.00; O 164: -0.52 1.12 -0.62; In 2: 1.31 1.51 0.40; Ga 34: -2.16 0.86 0.17; Zn 56: 1.79 -0.95 -1.25; Ga 25: -0.48 -0.53 2.33; O 83: -2.00 -0.65 1.22; O 94: 0.17 -2.04 1.49; O 92: 0.72 0.81 2.33; O 107: 2.51 -0.62 0.51; In 1: -1.10 -2.47 -0.23; O 124: 0.64 -2.46 -1.42; Zn 63: -0.26 1.52 -2.54; O 120: 1.06 0.06 -2.86; Ga 43: 2.01 -2.11 1.49; O 142: -1.81 -1.74 -2.13; O 140: 2.46 1.82 -1.31; O 121: -2.34 2.25 1.34; O 78: 0.61 3.28 1.44; O 72: -3.51 0.48 -1.03; In 0: -0.04 -1.73 -3.38", "about_this_form": ["The film doesn't go back once this defect is undone, so its changes include a lasting rearrangement."], "atoms": [{"line": "O 1s of atom 83", "is": "the most changed O within 4 Å", "neighbours_(and_how_many_O_each_metal_has)": "Ga at 1.85 Å (4 O), Ga at 1.89 Å (4 O), Ga at 1.98 Å (5 O), In at 2.49 Å (6 O)", "from_the_defect_Å": 2.43, "in_the_perfect_film": "Ga at 1.88 Å (5 O), Ga at 1.92 Å (5 O), Ga at 1.93 Å (5 O), In at 2.39 Å (6 O)", "moved_from_there_Å": 0.16, "initial-state_shift_in_r²SCAN_eV": 0.78, "of_which_the_change_from_the_perfect_film_eV": 0.74, "shift_with_the_hole_eV": {"r²SCAN": 0.82, "LAK": 0.84, "HSE06": 0.87}}, {"line": "Ga 2p of atom 34", "is": "the most changed metal within 4 Å", "neighbours": "O at 1.83, 1.84, 1.85 and 1.85 Å; nearest metal Zn at 2.90 Å", "from_the_defect_Å": 2.33, "in_the_perfect_film": "O at 1.85, 1.86, 1.92, 1.96 and 1.98 Å; nearest metal Ga at 2.85 Å", "moved_from_there_Å": 0.4, "initial-state_shift_in_r²SCAN_eV": 0.15, "of_which_the_change_from_the_perfect_film_eV": 0.29, "shift_with_the_hole_eV": {"r²SCAN": 0.18, "LAK": 0.18, "HSE06": 0.2}}], "other_atoms_within_4_Å": {"columns": "the atom (and its neighbours), its distance from the defect in Å, its initial-state shift in r²SCAN, and the change in that from the perfect film, in eV", "rows": ["O 164 (InGaZn, was InGa2Zn) 1.39 0.07 0.40", "In 2 (6 O) 2.04 -0.04 -0.01", "Zn 56 (4 O, was 5 O) 2.38 0.00 0.22", "Ga 25 (4 O, was 5 O) 2.43 0.20 0.26", "O 94 (InGa2) 2.53 0.19 0.44", "O 92 (InGa2, was In2Ga2) 2.58 0.46 0.24", "O 107 (InGaZn2) 2.64 0.09 0.15", "In 1 (6 O) 2.72 0.27 0.23", "O 124 (In2Zn2) 2.92 -0.09 0.43", "Zn 63 (4 O) 2.97 0.08 -0.10", "O 120 (InGaZn2) 3.05 -0.06 -0.34", "Ga 43 (4 O) 3.27 -0.13 0.16", "O 142 (In2Ga) 3.29 -0.10 0.08", "O 140 (InGa2, was InGaZn) 3.33 -0.31 -0.08", "O 121 (Ga3) 3.51 0.26 0.61", "O 78 (InGa2) 3.63 -0.07 -0.07", "O 72 (Ga2Zn) 3.69 0.48 0.27", "In 0 (6 O) 3.80 0.07 0.20"]}, "initial-state_shifts_in_r²SCAN_of_the_cell's_95_O": {"mean_change_from_the_perfect_film_of_the_12_within_4_Å_eV": 0.24, "greatest_eV": {"here": 0.94, "at_the_same_sites_in_the_perfect_film": 1.01}, "number_over_+0.8_eV": {"here": 2, "at_the_same_sites_in_the_perfect_film": 2}}, "rough_addition_to_the_shifts_beside_the_defect_if_it_were_alone,_with_no_background_or_free_carriers,_as_a_point_charge_in_the_film's_calculated_static_permittivity_eV": 0.46, "mean_seconds_for_one_hole_on_16_vCPUs,_with_the_last_two_starting_from_r²SCAN's_orbitals": {"the start in PBEsol": 292, "r²SCAN": 495, "LAK": 486, "HSE06": 2908}, "run_times": ["r²SCAN ground state, with core levels and field gradients, in VASP, 2 runs (167 to 168 atoms): 898 to 909 s each on 16 vCPUs (AMD EPYC, Intel Xeon).", "single points with a core hole in r²SCAN, then LAK, then HSE06, in VASP, 2 runs (167 atoms): 3,852 to 4,515 s each on 16 vCPUs (AMD EPYC).", "LAK ground state, with core levels and field gradients, in VASP (167 atoms): 836 s on 16 vCPUs (Intel Xeon).", "HSE06 ground state, with core levels and field gradients, in VASP (167 atoms): 3,185 s on 16 vCPUs (Intel Xeon)."]}